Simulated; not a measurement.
{"formula": "ZnAu2F8", "space_group": "P2_1/c", "property": "point defect", "of": {"defect": "interstitial H"}, "method": {"name": "r²SCAN supercell at one k-point, searched from several starting structures in PBEsol, relaxed in VASP, given its energies by single points in our DFT code, corrected for its size, and set against HSE06's band edges", "program": "VASP 6.6.1 for the supercells' structures, with our DFT code for their energies, our DFT code for the band edges and the permittivity, our DFT code for the search for higher spins, and pydefect 0.10.1 for the correction", "known_error": "Hydrogen's levels were 0.07 eV from measured ones on average in eight semiconductors, though in wide gaps it came out deep where a shallow state is also seen; formation energies were 0.5 eV off for Schottky and Frenkel pairs, nearly all in halides, and a like calculation of neutral oxygen vacancies was 0.8 eV off. All those tests but the oxygen vacancies' had VASP's energies for the supercells, and not our DFT code's. For those energies the cells weren't relaxed again in our DFT code, which would usually change the energies only slightly. A capture's relaxation and emission peak are more sensitive to that."}, "notes": ["Charges from +1 to −1 were calculated, in a supercell of 88 atoms whose images lie 11.0 Å apart. There, at one mean-value k-point, away from Γ, VASP relaxed 14 defect structures with PBEsol, and then, with r²SCAN, the best at each charge that the defect held. A relaxation stops, often at its first step in the second functional, once it is predicted to gain under 4 meV more in the first or 8 meV in the second, and that gain is counted. One that runs out of steps may have up to 50 meV left. The size correction (after Kumagai and Oba) uses a static permittivity of 4.1 to 6.7 by axis.", "The remaining notes are on the crystal's structure and ground state.", "In our tests on compounds of Rh, Ir, Pd, Pt or Au with oxygen or a halogen, the gap in r²SCAN was typically 30 to 50% narrower than HSE06's, which may itself be too wide."], "caution": "The crystal's structure or ground state is in some doubt; see the notes after the results.", "structure": {"cell": {"a": 5.517, "b": 5.509, "c": 10.777, "beta": 109.73}, "sites": [["Zn", "2a", 0, 0, 0], ["Au", "4e", 0.3673, 0.2057, 0.3367], ["F", "4e", 0.0674, 0.1004, 0.1914], ["F", "4e", 0.1657, 0.2052, 0.4561], ["F", "4e", 0.329, 0.6902, 0.5199], ["F", "4e", 0.4357, 0.7006, 0.2783]], "relaxed_in": "r²SCAN", "starting_structure": "a measured one from the Crystallography Open Database"}, "values": {"host_band_gap_eV": 3.92, "stable_charges": [1, 0, -1], "transition_levels": [{"charges": "+1/0", "above_valence_band_eV": 2.11, "below_conduction_band_eV": 1.81}, {"charges": "0/-1", "above_valence_band_eV": 3.52, "below_conduction_band_eV": 0.4}], "formation_energy_with_fermi_level_at_valence_band_top_eV": {"+1": -0.99, "0": 1.11, "-1": 4.63}, "formation_energy_with_fermi_level_in_mid_gap_eV": 0.97, "growth_for_these_energies": {"favours_the_defect": "most", "chemical_potentials_from_elements_at_0_K_eV": {"H": -1.69}, "in_equilibrium_with": ["elemental Au", "solid ZnF₂ from the Materials Project", "solid HF from our own calculations"]}, "unpaired_electrons": {"+1": 0, "0": 1, "-1": 2}, "capture_of_a_carrier": {"charge_before": 0, "captures": "hole", "zero_phonon_line_eV": 2.11, "relaxation_energy_eV": null, "mean_phonon_energy_meV": null, "huang_rhys_factor": null, "classical_barrier_to_nonradiative_capture_eV": null, "emission_peak_if_radiative_eV": null, "emission_width_at_300_K_eV": null}}, "ground_state": {"method": "r²SCAN", "program": "our DFT code", "energy_above_hull_meV_per_atom": 0, "magnetic_order": "none"}, "notes_on_the_results": {"notes": ["Aligned by the mean electrostatic potential, HSE06's valence-band top lies 1.06 eV below r²SCAN's, and its conduction-band bottom 0.64 eV above r²SCAN's, whose gap is 2.21 eV with the supercell's settings. These values leave out spin–orbit coupling, which narrows the ground state's gap by 0.09 eV. Unless it is said below, a deep level stays put while those edges move, so its depth changes by that edge's shift.", "The formation energies and levels are from single points in our DFT code with r²SCAN, at the same k-point, on the structures that VASP relaxed: the perfect cell's and the defect's at charges of +1, 0 and −1. The elements' energies are our DFT code's too, as the chemical potentials are. The structures, the spins, the orbitals that decide which states count and the relaxation that follows a capture are VASP's. So are r²SCAN's own gap and band edges above, and the energy by which the perfect crystal traps a carrier, which therefore compares only roughly with the energies here.", "At a charge of +1, it has 2 F at 1.16 Å. At a charge of 0, with one unpaired electron and 65% of the atoms' spin on one Au, it has 1 F at 1.00 Å. At a charge of −1, with two unpaired electrons and 63% of the atoms' spin on two Au, it has 1 F at 1.03 Å.", "From H₂ gas at 1000 K and 1 bar, whatever else that would form, H⁺ costs −1.97 eV with the Fermi level at the valence-band top.", "Where a closed shell's last filled and first empty orbitals lay close in energy and were at least partly localised, our DFT code relaxed it in r²SCAN both without spin and as a triplet. For the charge of −1, where they lay 0.13 eV apart, the triplet was then relaxed in VASP too, and there it lies 0.27 eV lower than the closed shell, and so takes its place. No state with opposed spins and no net moment was sought.", "At a charge of 0 the defect can capture a hole from the valence-band top, which frees 2.11 eV. The energy that the atoms then give to phonons is uncertain, since before they move the captured carrier may lie partly in a band, so it isn't given, and nor is what follows from it. Any error in HSE06's gap passes into these energies. The hole is taken from its band's edge, though by this method it first traps itself in this crystal, by 0.55 eV, which would lower the zero-phonon line by as much.", "F₂ and H₂ are taken as no richer than at 1000 K and 1 bar, and all else is at 0 K. Steam and hydrogen's other gaseous compounds are counted only as solids at 0 K, so in a crystal that hydrogen reduces easily the true formation energy is higher. With the Fermi level less than 0.99 eV above the valence-band top its energy is below zero, so it would form until it had pushed the Fermi level back.", "The level (0/−1) lies inside r²SCAN's own conduction band, and would leave the gap if it moved with that edge to HSE06's. By this method, the last electron at a charge of −1 is bound hardly more deeply, if at all, than one that traps itself in the perfect crystal, which gains 0.80 eV with its self-interaction avoided. So it may belong or pass to the host, and that charge may not be stable. Each charge's spin was chosen at a k-point that splits degenerate levels, and in PBEsol unless another came close there or a triplet was run as above, so a higher one may be the true one. Only its likeliest places were calculated, so a lower one may have been missed. Only the nearest neighbours are listed, so longer bonds may be left out. HSE06 often makes so wide a gap too narrow, by a few tenths of an eV or, in the widest, by over 2 eV, so levels may lie further from one edge or both than is given, and one just inside the true gap may be missed. The edges' error also passes into the formation energies of charged states, and of those with a shallow or localised carrier.", "The remaining notes are on the crystal's structure and ground state.", "Learned potentials relaxed some other structures of this formula and put them higher, and DFT didn't calculate them, so one may still be lower."]}, "run_times": {"this_property": ["Our DFT code, r²SCAN single point (22 atoms, 36 k-points): 16 s on 4 vCPUs (AMD EPYC).", "Our DFT code, HSE06 single point with band energies (22 atoms, 32 k-points, bands at 1 k-point): 2.0 min on 16 vCPUs (AMD EPYC).", "Our DFT code, r²SCAN single point with band energies (22 atoms, 72 k-points, bands at 4 k-points): 27 s on 4 vCPUs (AMD EPYC).", "Our DFT code, r²SCAN DFPT Γ-point phonons, permittivity and Born charges with their ground state (22 atoms, 48 k-points, further k-points of its own for the field's response): 1.8 min on 16 vCPUs (AMD EPYC).", "pydefect, finite-size charge corrections, 18 runs: 2 to 4 s each on 4 vCPUs (AMD EPYC), summing to 50 s.", "Our DFT code, r²SCAN relaxation of a supercell's atoms, to compare its spins, 2 runs (89 atoms, 1 k-point): 4.8 min (5 steps) and 9.8 min (spin-polarised, 7 steps) on 4 vCPUs (Intel Xeon).", "Our DFT code, r²SCAN single point, 4 runs (1 k-point): from 75 s (89 atoms, charged cell) to 3.3 min (89 atoms, spin-polarised) on 4 vCPUs (Intel Xeon), summing to 8.9 min.", "Its runs, timed or not, include those on the perfect crystal, and any on an element, but not those behind its hull of competing phases."]}}